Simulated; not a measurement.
{"formula": "NaSr3UO6", "space_group": "R-3c", "property": "orbital make-up of the electronic states", "method": {"name": "r²SCAN+U (U = 1 eV on uranium), with Löwdin's projections of the states", "program": "dft", "known_error": "We haven't tested it with a U on an f shell, and without a U another choice of orbitals often changes a share by 10 to 60% of itself, and typically moves a centre by 0.1 eV, or by 0.3 for an early metal's d and 0.7 for a metal's p."}, "notes": ["The DFT code projects the states on free atoms' orbitals, made orthogonal by Löwdin's method, and our own script averages over energy, so counts and shares are approximate.", "A shell's centre is the mean energy of the middle 80% of its filled states, over all its element's atoms, and its marks are the means around their 10% and 90% points. Its count includes its share of the bonds, so a formally empty shell has one too.", "What a shell has below the lowest energy that is counted, as in the 2s bands of N, O and F, is left out, so its count can be short.", "Energies are from the valence-band top, and states are counted down to −12 eV. A shell may have gaps between its marks, so its centre is a mean and needn't be a level. Weight in a distant band can pull a mark far out, and the centre too.", "The U lowers the filled states of the shell that it acts on and raises the empty ones, so these figures depend on its size.", "In reality the 5f states of U are much changed by spin–orbit coupling and by correlation, which are left out, so their figures are only a rough guide.", "The shares of the highest filled and the lowest empty state are means over any states that are degenerate with them. Those within 0.3 eV can differ, since a flatter band nearby can outweigh that state.", "The rest of the states lies in shells that aren't named, such as most elements' outer s, or in no orbital, as between the atoms. Most metals' empty p shells aren't projected on, so their neighbours' counts and shares take in part of that weight.", "The empty d shell of Sr is projected on for the shares, and not for the counts.", "The d shells of Sr and U are wide enough to take in part of the neighbours' states, so their weight in the filled states can be too high.", "The remaining notes are on the crystal's structure and ground state.", "The ground state's moments on uranium are the spins alone, without the orbital moments that spin–orbit coupling brings. The real moments on uranium, and their order, may be quite different, or they may vanish.", "In our tests on UO₂, CeO₂ and CeF₃, the gap in r²SCAN+U was about 1 to 3 eV too narrow (against the measured gaps in Chen and Kaltsoyannis, J. Phys. Chem. C 126, 11426, 2022; Lukens et al., Chemical Science, 2023; and Itoh et al., Journal of Luminescence, 2009).", "With spin–orbit coupling a gap in r²SCAN+U is usually too narrow, so it needn't be nearer the real one than the gap without.", "r²SCAN+U can choose the wrong magnetic order, or give one to a crystal that really has none."], "caution": "The crystal's structure or ground state is in some doubt; see the notes after the results.", "structure": {"cell": {"a": 10.142, "c": 11.822}, "sites": [["Na", "6a", 0, 0, 0.25], ["Sr", "18e", 0.3433, 0, 0.25], ["U", "6b", 0, 0, 0], ["O", "36f", 0.0343, 0.1897, 0.3969]], "relaxed_in": "r²SCAN+U (U = 1 eV on uranium)", "starting_structure": "a guess, made by putting other elements into another crystal's structure, and relaxing or resizing it with learned potentials"}, "values": {"filled_shells": {"U 6d": {"electrons_per_atom": 1.7, "centre_eV": -3.99, "lower_mark_eV": -4.3, "upper_mark_eV": -3.5}, "U 5f": {"electrons_per_atom": 2.7, "centre_eV": -1.66, "lower_mark_eV": -3.2, "upper_mark_eV": 0.0}, "O 2p": {"electrons_per_atom": 5.0, "centre_eV": -2.86, "lower_mark_eV": -4.1, "upper_mark_eV": -1.7}}, "shares_within_0.3_eV_of_the_valence_band_top_percent": {"U 5f": 99, "Sr 4d": 1}, "shares_within_0.3_eV_of_the_conduction_band_bottom_percent": {"U 5f": 84, "Sr 4d": 7, "O 2p": 6, "the rest": 3}, "shares_of_the_highest_filled_state_percent": {"U 5f": 99, "Sr 4d": 1, "O 2p": 1}, "shares_of_the_lowest_empty_state_percent": {"U 5f": 68, "Sr 4d": 18, "O 2p": 8, "the rest": 6}, "other_spins_edge_below_the_valence_band_top_eV": 1.44, "other_spins_edge_above_the_conduction_band_bottom_eV": 0.21, "top_and_bottom_have_opposite_spins": false}, "ground_state": {"method": "r²SCAN+U", "program": "dft", "energy_above_hull_meV_per_atom": 0, "magnetic_order": "ferromagnetic", "kind_of_order_is_decided_in_this_method": false}, "notes_on_the_results": {"notes": ["The remaining notes are on the crystal's structure and ground state.", "The magnetic order is undecided, since the lowest states are too close to rank with confidence.", "The gap depends on the order: in r²SCAN+U and on the same k-points, another state, with opposed spins and no net moment, has a gap that is 0.11 eV wider.", "The electrons with a U may settle in several states, and this is the lowest that a search found in this cell."]}, "run_times": {"this_property": ["r²SCAN+U single point with density of states, 2 runs (22 atoms, 4×4×4 k-mesh, 8×8×8 k-mesh for the density of states, spin-polarised): 81 to 87 s each on 16 vCPUs (Intel Xeon).", "Of these, the runs added for the analysis of the shells (methods run: r²SCAN+U) used 23 vCPU-minutes.", "Of these, the runs added for the analysis of the band edges (methods run: r²SCAN+U) used 22 vCPU-minutes.", "A calculation may also rest on runs that weren't added for it."]}}